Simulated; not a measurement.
{"property": "XPS core-level shifts at a defect", "host": "β-Si₃N₄", "formula": "Si3N4", "space_group": "P6_3/m", "defect": "C on a site of N next to C on a site of N", "symbol": "C_N–C_N(0)", "charge": 0, "series": ["Core-level shifts of C in β-Si₃N₄", "Core-level shifts of the host's atoms around a guest on a site of N next to C on a site of N in β-Si₃N₄"], "method": "Every value is calculated by DFT, and not measured, in the plane-wave PAW program VASP 6.6.1. The cell has 168 sites, on a lattice from r²SCAN in our DFT code, with one mean-value k-point, a cutoff of 410 eV and the PAW files C, N and Si_GW. The start is the lowest state of this charge in an earlier search of many sites, shapes and spins, in r²SCAN and HSE06. Its relaxation is in the meta-GGA r²SCAN, as a closed shell. That state's bonds, charges and core levels are used to choose at most three atoms, within 5.5 Å of the defect. On that structure, r²SCAN, the screened hybrid HSE06 and the GGA PBEsol give each one's binding energy as the difference of two total energies (ΔSCF), without and with a whole core hole. Its electron leaves the cell, the valence electrons relax, and the atoms and the other core electrons are held. The hole has no spin, and there is no spin–orbit coupling. Such an energy holds a constant of the PAW file, so only its shift is given, from a reference in the same supercell. Our own code aligns each cell with the perfect one by its far atoms' core levels, and takes out the potential of a charged defect's images, as Kumagai and Oba's point charges (Phys. Rev. B 89, 195205) in the crystal's calculated static permittivity. Bader charges are from critic2, with the smooth valence density summed in the whole density's basins, so they can differ from all-electron ones. The warm-ups start from neutral atoms' density, which in a charged cell draws a harmless warning from VASP's mixer (BRMIX).", "definitions": "A positive shift is to a higher binding energy. It's that between two peaks of one sample, with one Fermi level, in the limit of few defects. A defect that moves the Fermi level also moves all the peaks together, which isn't counted. A charged defect's own potential is counted, with no screening by free carriers or by a nearby defect of the other sign. The initial-state part is from the Kohn–Sham core level in the ground state, and the screening part is the rest, which is negative where the electrons screen the hole better than at the reference. The final state is the one that an SCF with a closed shell reached, and there are no satellites, widths or intensities. Few atoms lie beside a dilute defect, so a shift doesn't show that its peak could be seen. A small v is a vacancy.", "lab_check": "This method missed its lab check, whose mark was a mean miss of 25%. On 36 shifts of a host's atom with one or two known bonds changed, r²SCAN's mean miss was 0.63 eV, or 56% of the measured shifts' mean size (59% in HSE06 and 52% in PBEsol). Of the 34 that were measured at 0.3 eV or more, it gave 33 the right sign and 1 almost no shift, but it gave the smaller shift of Si–H in silicon the wrong sign. All are lines of O, C, Si, Ge or As, so no metal's line was checked, and none was measured at a lone defect in a bulk crystal. They are of the same bond at a surface, at an interface or in a film, where its strain, screening and charge differ. Our shift was too large in 13 of the 14 where our defect was charged (mostly O–H), and too small in 15 of the 22 where it was neutral. On 6 shifts between two forms of a guest, mostly in heavily doped or implanted samples, r²SCAN's mean miss was 2.55 eV (89%), with every sign right. Most of that miss is from two shifts in SiO₂ between forms of opposite charge, which it made about 2.5 times too large.", "known_error": "In our tests in r²SCAN, a cell about twice as large moved 35 shifts at 16 charged defects by a mean 0.02 eV (1.5% of their mean size) and at most 0.08, and 12 shifts at 6 neutral ones by a mean 0.04 eV (6%) and at most 0.15, at a deep defect in silicon. A cutoff of 600 eV with harder PAW files for the light elements moved 20 shifts by a mean 0.01 eV (0.7%). Like atoms' core levels in the perfect cells differ by up to 0.04 eV, and mostly by under 0.01, so a shift of under 0.1 eV means little. Searching 61 defects again, with three times the random moves, found a lower state at 7 of their 183 stable charges (4%).", "notes": ["In our tests on a few gas molecules, the frozen core of this PAW file for Si made Si 2p shifts about 10% larger than all-electron ΔSCF's in PySCF with bonds to F or Cl, and about 20% with bonds to O."], "lines": [{"line": "C 1s", "atom": "C1", "which": "the defect's own C", "neighbours_in_r²SCAN": "1 C at 1.70 Å and 3 Si at 1.88 Å", "Bader_charge_in_r²SCAN_e": -2.05, "against": "the line of C_Si(0) in the same crystal", "shift_eV": {"r²SCAN": -5.98, "HSE06": -6.05, "PBEsol": -5.64}, "agreement_between_methods": "The three methods agree on the sign. They span 0.41 eV, or 7% of their mean size.", "parts_in_r²SCAN_eV": {"initial_state": -5.63, "screening": -0.35}, "alignment_and_images_included_in_r²SCAN_eV": 0.08, "reference_sites_in_r²SCAN": [{"neighbours": "4 N at 1.52 to 1.54 Å", "Bader_charge_e": 1.2}]}, {"line": "Si 2p", "atom": "Si5", "which": "the Si whose bonds the defect changes most, or one of several such, which is on or near a site of its own, 1.9 Å from the nearest part of the defect", "neighbours_in_r²SCAN": "3 N at 1.72 to 1.74 Å and 1 C at 1.88 Å", "Bader_charge_in_r²SCAN_e": 3.0, "against": "the line of Si in the perfect crystal", "shift_eV": {"r²SCAN": -0.42, "HSE06": -0.41, "PBEsol": -0.38}, "agreement_between_methods": "The three methods agree on the sign. They span 0.04 eV, or 10% of their mean size.", "parts_in_r²SCAN_eV": {"initial_state": -0.28, "screening": -0.14}, "alignment_and_images_included_in_r²SCAN_eV": 0.0, "reference_sites_in_r²SCAN": [{"neighbours": "4 N at 1.73 to 1.74 Å", "Bader_charge_e": 3.08}]}, {"line": "N 1s", "atom": "N11", "which": "of the N at and around the defect, the one with the largest initial-state shift, which is on or near a site of its own, 2.8 Å from the nearest part of the defect", "neighbours_in_r²SCAN": "3 Si at 1.70 to 1.72 Å", "Bader_charge_in_r²SCAN_e": -2.31, "against": "the line of N on the same kind of site in the perfect crystal", "shift_eV": {"r²SCAN": -0.32, "HSE06": -0.33, "PBEsol": -0.3}, "shift_from_the_mean_line_of_all_its_sites_eV": {"r²SCAN": -0.22, "HSE06": -0.23, "PBEsol": -0.21}, "agreement_between_methods": "The three methods agree on the sign. They span 0.03 eV, or 9% of their mean size.", "parts_in_r²SCAN_eV": {"initial_state": -0.35, "screening": 0.03}, "alignment_and_images_included_in_r²SCAN_eV": 0.0, "reference_sites_in_r²SCAN": [{"is_this_atom's": true, "share": 0.75, "neighbours": "3 Si at 1.73 to 1.74 Å", "Bader_charge_e": -2.31, "shift_from_the_mean_eV": 0.1}, {"share": 0.25, "neighbours": "3 Si at 1.73 Å", "Bader_charge_e": -2.31, "shift_from_the_mean_eV": -0.3}]}], "structure_in_r²SCAN": {"shape": "One C lies 0.60 Å from a 3-fold site of N, with 1 C at 1.70 Å and 3 Si at 1.88 Å. One C lies 0.60 Å from a 3-fold site of N, with 1 C at 1.70 Å and 3 Si at 1.88 Å. Those two atoms are 1.70 Å apart. The site of N that holds C is of kind 2 of 2, which has 3 Si at 1.73 Å in the perfect crystal. The site of N that holds C is of kind 2 of 2, which has 3 Si at 1.73 Å in the perfect crystal.", "largest_force_eV_per_Å": 0.03, "triplet_above_the_closed_shell_at_this_structure_and_k_point_eV": 5.04, "nearest_and_most_shifted_atoms": {"columns": "atom, x, y and z (Å from the defect's middle), Bader charge (e), and initial-state shift (eV; C 1s, N 1s and Si 2p) from its own site in the perfect crystal, or for one of the defect's own atoms from its reference", "rows": ["C1 0.000 0.000 0.853 -2.05 -5.63", "C2 0.000 0.000 -0.852 -2.05 -5.63", "Si3 -1.446 1.073 1.381 +3.00 -0.28", "Si4 -0.206 -1.790 1.380 +3.00 -0.28", "Si5 1.653 0.717 1.381 +3.00 -0.28", "Si6 1.653 0.717 -1.382 +3.00 -0.28", "Si7 -1.446 1.074 -1.382 +3.00 -0.28", "Si8 -0.205 -1.790 -1.382 +3.00 -0.28", "N9 2.604 0.328 -0.001 -2.31 -0.35", "N10 -1.585 2.091 0.000 -2.31 -0.35", "N11 -1.018 -2.419 -0.001 -2.31 -0.35", "N12 1.395 -2.463 1.447 -2.32 -0.11", "N13 1.435 2.440 1.447 -2.32 -0.11", "N14 -2.831 0.024 1.448 -2.32 -0.11", "N15 -2.832 0.026 -1.453 -2.32 -0.10", "N16 1.437 2.441 -1.453 -2.32 -0.10"]}, "references": {"C_Si(0)": "One C lies on a 4-fold site of Si, with 4 N at 1.52 to 1.54 Å."}, "primitive_cell_Å": ["0.0000 0.0000 -2.9061", "3.8027 -6.5865 0.0000", "-7.6055 0.0000 0.0000"], "supercell_matrix": [[0, 2, 1], [0, 1, -1], [-4, -1, 0]], "nearest_image_Å": 13.2}, "run_times": ["r²SCAN relaxation in VASP, with core levels and a triplet's single point (168 atoms): 537 s on 16 vCPUs (AMD EPYC).", "r²SCAN relaxation of the perfect cell in VASP, with core levels and Bader charges (168 atoms): 447 s on 16 vCPUs (AMD EPYC).", "r²SCAN relaxation in VASP, with core levels, a triplet's single point and Bader charges (168 atoms): 821 s on 16 vCPUs (AMD EPYC).", "r²SCAN single point in VASP, and its Bader charges in critic2, 3 runs (168 atoms): 226 to 265 s each on 16 vCPUs (AMD EPYC).", "r²SCAN single points without a core hole and with each, in VASP, from a semilocal warm-up, 4 runs (168 atoms): 382 to 982 s each on 16 vCPUs (AMD EPYC).", "HSE06 single point without a core hole, in VASP, from a semilocal warm-up, 3 runs (168 atoms): 684 to 839 s each on 16 vCPUs (AMD EPYC, Intel Xeon).", "HSE06 single point with a core hole, in VASP, from a semilocal warm-up, 7 runs (168 atoms): 758 to 1,114 s each on 16 vCPUs (AMD EPYC, Intel Xeon).", "PBEsol single points without a core hole and with each, in VASP, from a semilocal warm-up, 4 runs (168 atoms): 148 to 504 s each on 16 vCPUs (AMD EPYC, Intel Xeon).", "PBEsol single point without a core hole, in VASP, from a semilocal warm-up (168 atoms): 168 s on 16 vCPUs (AMD EPYC)."]}